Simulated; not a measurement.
{"formula": "InGeTe3", "space_group": "P-31m", "property": "orbital make-up of the electronic states", "method": {"name": "r²SCAN+rVV10, with Löwdin's projections of the states", "program": "our DFT code", "known_error": "In our tests on 61 crystals, our DFT code and VASP agreed within 0.05 eV on a centre and 1 point on a share nine times in ten, but another choice of orbitals often changes a share by 10 to 60% of itself, and typically moves a centre by 0.1 eV, or by 0.3 for an early metal's d and 0.7 for a metal's p."}, "notes": ["Our DFT code projects the states on free atoms' orbitals, made orthogonal by Löwdin's method, and our own script averages over energy, so counts and shares are approximate.", "A shell's centre is the mean energy of the middle 80% of its filled states, over all its element's atoms, and its marks are the means around their 10% and 90% points. Its count includes its share of the bonds, so a formally empty shell has one too.", "Energies are from the valence-band top, and states are counted down to −17 eV. A shell may have gaps between its marks, so its centre is a mean and needn't be a level. Weight in a distant band can pull a mark far out, and the centre too.", "The shares of the highest filled and the lowest empty state are means over any states that are degenerate with them. Those within 0.3 eV can differ, since a flatter band nearby can outweigh that state.", "The rest of the states lies in shells that aren't named, such as most elements' outer s, or in no orbital, as between the atoms.", "These states are calculated without spin–orbit coupling, which would split In 5p and Te 5p.", "The remaining notes are on the crystal's structure and ground state.", "Without spin–orbit coupling, a narrow gap in r²SCAN+rVV10 of a compound of Sb, Te, Hg or Tl can be too wide as well as too narrow.", "With spin–orbit coupling a gap in r²SCAN+rVV10 is usually too narrow, so it needn't be nearer the real one than the gap without."], "structure": {"cell": {"a": 7.145, "c": 7.215}, "sites": [["In", "2c", "1/3", "2/3", 0], ["Ge", "2e", 0, 0, 0.1667], ["Te", "6k", 0.3468, 0, 0.2639]], "relaxed_in": "r²SCAN+rVV10", "starting_structure": "a calculated one, made by putting other elements into a structure from the Materials Project or the Crystallography Open Database and relaxing it with the learned potential PET-OMat"}, "values": {"filled_shells": {"In 5s": {"electrons_per_atom": 1.1, "centre_eV": -5.51, "lower_mark_eV": -10.0, "upper_mark_eV": -3.0}, "In 5p": {"electrons_per_atom": 1.8, "centre_eV": null, "lower_mark_eV": null, "upper_mark_eV": -1.2}, "Ge 4s": {"electrons_per_atom": 1.4, "centre_eV": -9.15, "lower_mark_eV": -12.6, "upper_mark_eV": -5.2}, "Ge 4p": {"electrons_per_atom": 2.5, "centre_eV": null, "lower_mark_eV": null, "upper_mark_eV": -1.5}, "Te 5s": {"electrons_per_atom": 1.8, "centre_eV": -10.61, "lower_mark_eV": -12.1, "upper_mark_eV": -5.6}, "Te 5p": {"electrons_per_atom": 4.2, "centre_eV": -2.15, "lower_mark_eV": -5.1, "upper_mark_eV": -0.4}}, "shares_within_0.3_eV_of_the_valence_band_top_percent": {"Te 5p": 93, "Ge 4p": 3, "In 5p": 1, "Te 5s": 1, "Ge 4s": 1, "the rest": 2}, "shares_within_0.3_eV_of_the_conduction_band_bottom_percent": {"Te 5p": 49, "In 5s": 40, "Ge 4p": 3, "Te 5s": 1, "In 5p": 1, "the rest": 5}, "shares_of_the_highest_filled_state_percent": {"Te 5p": 97, "the rest": 3}, "shares_of_the_lowest_empty_state_percent": {"Te 5p": 52, "In 5s": 42, "the rest": 6}}, "ground_state": {"method": "r²SCAN+rVV10", "program": "our DFT code", "energy_above_hull_meV_per_atom": 0, "magnetic_order": "none"}, "notes_on_the_results": {"notes": ["Part of In 5p lies far down, among the s bands, which pull its lower mark down to −11.4 eV, and can pull its centre too, which comes out at −4.49 eV, so neither is given as a value.", "Part of Ge 4p lies far down, among the s bands, which pull its lower mark down to −11.0 eV, and can pull its centre too, which comes out at −4.30 eV, so neither is given as a value."]}, "run_times": {"this_property": ["Our DFT code, r²SCAN+rVV10 single point with density of states (10 atoms, 100 k-points, 648-point k-mesh for the density of states): 47 s on 16 vCPUs (Intel Xeon)."]}}